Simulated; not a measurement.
{"formula": "Pb2ZrTiO6", "space_group": "R3m", "property": "a dopant's or impurity's charge states, levels and formation energy", "of": {"defect": "Re on Pb's site", "site": ["Pb", "3a", 0, 0, 0.4975]}, "series": ["Guests on Pb's site in Pb2ZrTiO6 (R3m)", "Re on Pb's site in different crystals"], "results": {"r²SCAN": {"method": {"name": "r²SCAN supercell at one k-point, searched from several starting structures in PBEsol, corrected for its size, and set against HSE06's band edges", "program": "VASP 6.6.1 for the supercells and the alignment of the band edges, and our DFT code for the host's permittivities, gap in HSE06 and competing phases, with our own scripts for the search, the relaxations and the size correction", "known_error": "As it's run here, against 33 measured levels of 4d and 5d metals on a site (21 in Si or Ge), this method was 0.18 eV off on average, or 14% of the gap (35% at worst), and mostly too high, where guessing mid-gap is 26% off. Any that it didn't find in the gap (5) count as at its edge. That passed our mark. The tests of the method as it's run here weren't blind: the calculation, and our rules for which values count, were refined after results on those cases had been seen, though nothing was fitted to them. Formation energies were checked only for 8 interstitial 3d metals in Si, and were 0.43 eV (16%) from measured ones on average, and mostly too low.", "formation_energies": "They are VASP's, and aren't shifted to our DFT code's, since no repeat in that code gave one. Only one of the host's elements is set by our DFT code's formation energy of the host. VASP's PAW files here are lighter, and on 247 binary compounds such files' formation energies differed from our DFT code's by 2% on average, but by up to 0.6 eV an ion in oxides."}, "values": {"stable_charges": null, "transition_levels": null, "formation_energy_with_fermi_level_at_valence_band_top_eV": null, "formation_energy_with_fermi_level_in_mid_gap_eV": null}}, "HSE06": {"method": {"name": "HSE06 supercell at one k-point, with the atoms relaxed from where r²SCAN left them after a search in PBEsol, and also from where the other hybrid did, and corrected for its size", "program": "Our DFT code, after the semilocal runs in VASP 6.6.1, with our own scripts for the search, the relaxations and the size correction", "known_error": "As it's run here, against 33 measured levels of 4d and 5d metals on a site (21 in Si or Ge), this method was 0.12 eV off on average, or 10% of the gap (32% at worst), and mostly too high, where guessing mid-gap is 26% off. Any that it didn't find in the gap (6) count as at its edge. That passed our mark. The tests of the method as it's run here weren't blind: the calculation, and our rules for which values count, were refined after results on those cases had been seen, though nothing was fitted to them."}, "values": {"stable_charges": null, "transition_levels": null}}, "DD-RSH-CAM": {"method": {"name": "DD-RSH-CAM supercell at one k-point, with the atoms relaxed from where r²SCAN left them after a search in PBEsol, and also from where the other hybrid did, and corrected for its size", "program": "Our DFT code, after the semilocal runs in VASP 6.6.1, with our own scripts for the search, the relaxations and the size correction", "known_error": "As it's run here, against 31 measured levels of 4d and 5d metals on a site (21 in Si or Ge), this method was 0.17 eV off on average, or 13% of the gap (32% at worst), and mostly too high, where guessing mid-gap is 25% off. Any that it didn't find in the gap (6) count as at its edge. That passed our mark. It gave no value for 2 more. The tests of the method as it's run here weren't blind: the calculation, and our rules for which values count, were refined after results on those cases had been seen, though nothing was fitted to them."}, "values": {"stable_charges": null, "transition_levels": null}}}, "explaining_quantities": {"about": "These are for the first supercell, and the charges that came out stable, except those whose energy is only an estimate. Each functional relaxes from the last one's structure, and stops once it's predicted to gain under 8 meV more (16 in r²SCAN, after its first step), so distances may be a few hundredths of an Å off its own minimum, or still the last one's. One k-point can split bonds that should be equal, by as much as 6% for a soft centre in a narrow gap, and so a splitting of that size doesn't show a real distortion. A guest's move off its site may be false too. Orbitals are Kohn–Sham ones at the supercell's one k-point, which misses the band edges, and count from that functional's own valence-band top with no correction for the cell's charge, so they aren't transition levels. The nearest atoms needn't all be bonded.", "host_band_edges_on_r²SCAN's_structure_with_the_mean_potentials_aligned": {"r²SCAN": {"valence_band_top_eV": 0.0, "conduction_band_bottom_eV": 2.99}, "HSE06": {"valence_band_top_eV": -0.43, "conduction_band_bottom_eV": 3.45}}, "r²SCAN": {"moments_and_shares": "within VASP's atomic spheres", "nearest_atoms_of_the_replaced_atom_Å": {"O": [2.5, 2.5, 2.5, 2.88, 2.89, 2.89, 2.91, 2.91, 2.91]}, "by_charge": {"+4": {"is_settled": false, "nearest_atoms_Å": {"O": [1.68, 1.93, 1.93, 1.93, 1.94, 3.19], "Zr": [3.18], "Ti": [3.19, 3.2]}, "guest_off_its_site_Å": 0.99, "largest_move_of_a_host_atom_Å": 2.72, "the_cell's_moment_μB": 1, "moment_on_the_guest_μB": 0.84, "highest_filled_orbital": {"eV": 0.56, "percent_on_the_guest": 68}, "lowest_empty_orbital": {"eV": 2.21, "percent_on_the_guest": 74}}, "+2": {"is_settled": false, "nearest_atoms_Å": {"O": [1.9, 2.01, 2.06, 2.09, 3.34, 3.36], "Ti": [2.91], "Zr": [2.97]}, "guest_off_its_site_Å": 0.84, "largest_move_of_a_host_atom_Å": 0.56, "the_cell's_moment_μB": 3, "moment_on_the_guest_μB": 2.43, "highest_filled_orbital": {"eV": 0.73, "percent_on_the_guest": 64}, "lowest_empty_orbital": {"eV": 2.6, "percent_on_the_guest": 60}}, "0": {"is_settled": false, "nearest_atoms_Å": {"O": [2.02, 2.02, 2.03], "Pb": [2.83], "Ti": [2.96, 3.06], "Zr": [3.03, 3.03]}, "guest_off_its_site_Å": 1.41, "largest_move_of_a_host_atom_Å": 0.41, "the_cell's_moment_μB": 3, "moment_on_the_guest_μB": 2.37, "highest_filled_orbital": {"eV": 1.53, "percent_on_the_guest": 58}, "lowest_empty_orbital": {"eV": 2.67, "percent_on_the_guest": 24}}, "-1": {"is_settled": false, "nearest_atoms_Å": {"O": [2.06, 2.06, 2.1], "Ti": [2.64, 3.16], "Pb": [2.81], "Zr": [2.92, 3.02]}, "guest_off_its_site_Å": 1.52, "largest_move_of_a_host_atom_Å": 0.38, "the_cell's_moment_μB": 2, "moment_on_the_guest_μB": 1.76, "highest_filled_orbital": {"eV": 1.51, "percent_on_the_guest": 55}, "lowest_empty_orbital": {"eV": 2.92, "percent_on_the_guest": 18}}, "-3": {"is_settled": false, "nearest_atoms_Å": {"O": [2.1, 2.12, 2.13, 2.14], "Pb": [2.62], "Ti": [2.74, 2.81], "Zr": [2.84, 2.87]}, "guest_off_its_site_Å": 1.56, "largest_move_of_a_host_atom_Å": 0.39, "the_cell's_moment_μB": 0, "highest_filled_orbital": {"eV": 2.04, "percent_on_the_guest": 60}, "lowest_empty_orbital": {"eV": 3.12, "percent_on_the_guest": 1}}}}, "HSE06": {"moments_and_shares": "Hirshfeld's and Voronoi's, in our DFT code", "nearest_atoms_of_the_replaced_atom_Å": {"O": [2.47, 2.47, 2.48, 2.89, 2.9, 2.9, 2.92, 2.92, 2.93]}, "by_charge": {"+4": {"is_settled": false, "nearest_atoms_Å": {"O": [1.66, 1.91, 1.91, 1.91, 1.92, 3.2], "Zr": [3.17], "Ti": [3.19, 3.21]}, "guest_off_its_site_Å": 1.01, "largest_move_of_a_host_atom_Å": 2.71, "the_cell's_moment_μB": 1, "moment_on_the_guest_μB": 0.77, "highest_filled_orbital": {"eV": 0.34, "percent_on_the_guest": 55}, "lowest_empty_orbital": {"eV": 3.31, "percent_on_the_guest": 59}}, "+3": {"is_settled": false, "nearest_atoms_Å": {"O": [1.65, 1.98, 1.99, 1.99, 1.99], "Zr": [2.98, 3.18], "Ti": [3.16, 3.2]}, "guest_off_its_site_Å": 1.03, "largest_move_of_a_host_atom_Å": 2.74, "the_cell's_moment_μB": 0, "highest_filled_orbital": {"eV": 1.45, "percent_on_the_guest": 59}, "lowest_empty_orbital": {"eV": 3.99, "percent_on_the_guest": 0}}, "0": {"is_settled": false, "nearest_atoms_Å": {"O": [2.01, 2.01, 2.01, 2.03], "Pb": [2.85], "Ti": [2.99, 3.06], "Zr": [3.02, 3.04]}, "guest_off_its_site_Å": 1.41, "largest_move_of_a_host_atom_Å": 0.41, "the_cell's_moment_μB": 3, "moment_on_the_guest_μB": 2.31, "highest_filled_orbital": {"eV": 1.86, "percent_on_the_guest": 50}, "lowest_empty_orbital": {"eV": 3.75, "percent_on_the_guest": 14}}, "-1": {"is_settled": false, "nearest_atoms_Å": {"O": [2.02, 2.04, 2.04, 2.04], "Ti": [2.61, 3.17], "Pb": [2.82], "Zr": [2.94, 3.04]}, "guest_off_its_site_Å": 1.52, "largest_move_of_a_host_atom_Å": 0.37, "the_cell's_moment_μB": 2, "moment_on_the_guest_μB": 1.83, "highest_filled_orbital": {"eV": 1.83, "percent_on_the_guest": 49}, "lowest_empty_orbital": {"eV": 3.94, "percent_on_the_guest": 8}}, "-3": {"is_settled": false, "nearest_atoms_Å": {"O": [2.11, 2.11, 2.12, 2.13], "Pb": [2.6], "Ti": [2.72, 2.79], "Zr": [2.83, 2.87]}, "guest_off_its_site_Å": 1.56, "largest_move_of_a_host_atom_Å": 0.42, "the_cell's_moment_μB": 0, "highest_filled_orbital": {"eV": 2.06, "percent_on_the_guest": 50}, "lowest_empty_orbital": {"eV": 4.07, "percent_on_the_guest": 1}}}}, "DD-RSH-CAM": {"moments_and_shares": "Hirshfeld's and Voronoi's, in our DFT code", "nearest_atoms_of_the_replaced_atom_Å": {"O": [2.44, 2.45, 2.45, 2.89, 2.9, 2.9, 2.92, 2.92, 2.93]}, "by_charge": {"+4": {"is_settled": false, "nearest_atoms_Å": {"O": [1.65, 1.9, 1.9, 1.91, 1.91, 3.19], "Zr": [3.15], "Ti": [3.19, 3.21]}, "guest_off_its_site_Å": 1.03, "largest_move_of_a_host_atom_Å": 2.71, "the_cell's_moment_μB": 1, "moment_on_the_guest_μB": 0.8, "highest_filled_orbital": {"eV": 0.04, "percent_on_the_guest": 54}, "lowest_empty_orbital": {"eV": 3.9, "percent_on_the_guest": 58}}, "+2": {"is_settled": false, "nearest_atoms_Å": {"O": [1.87, 1.99, 2.01, 2.06, 2.08, 3.31, 3.37], "Ti": [2.92], "Zr": [2.97]}, "guest_off_its_site_Å": 0.81, "largest_move_of_a_host_atom_Å": 0.59, "the_cell's_moment_μB": 3, "moment_on_the_guest_μB": 2.39, "highest_filled_orbital": {"eV": 0.26, "percent_on_the_guest": 48}, "lowest_empty_orbital": {"eV": 4.2, "percent_on_the_guest": 42}}, "0": {"is_settled": false, "nearest_atoms_Å": {"O": [2.0, 2.01, 2.01, 2.02], "Pb": [2.85], "Ti": [3.01, 3.05], "Zr": [3.01, 3.06]}, "guest_off_its_site_Å": 1.42, "largest_move_of_a_host_atom_Å": 0.44, "the_cell's_moment_μB": 3, "moment_on_the_guest_μB": 2.39, "highest_filled_orbital": {"eV": 2.08, "percent_on_the_guest": 50}, "lowest_empty_orbital": {"eV": 4.46, "percent_on_the_guest": 13}}, "-1": {"is_settled": false, "nearest_atoms_Å": {"O": [2.02, 2.02, 2.02, 2.04], "Ti": [2.78, 3.11], "Pb": [2.87], "Zr": [3.02, 3.04]}, "guest_off_its_site_Å": 1.45, "largest_move_of_a_host_atom_Å": 0.37, "the_cell's_moment_μB": 2, "moment_on_the_guest_μB": 2.29, "highest_filled_orbital": {"eV": 2.03, "percent_on_the_guest": 51}, "lowest_empty_orbital": {"eV": 4.64, "percent_on_the_guest": 5}}, "-3": {"is_settled": false, "nearest_atoms_Å": {"O": [2.11, 2.12, 2.12, 2.12], "Pb": [2.6], "Ti": [2.72, 2.82], "Zr": [2.81, 2.85]}, "guest_off_its_site_Å": 1.58, "largest_move_of_a_host_atom_Å": 0.46, "the_cell's_moment_μB": 0, "highest_filled_orbital": {"eV": 2.19, "percent_on_the_guest": 54}, "lowest_empty_orbital": {"eV": 4.74, "percent_on_the_guest": 2}}}}}, "structure": {"host": {"relaxed_in": "r²SCAN", "relaxed_by": "our DFT code", "cell": {"a": 5.734, "c": 14.243}, "sites": [["Pb", "3a", 0, 0, 0], ["Pb", "3a", 0, 0, 0.4975], ["Zr", "3a", 0, 0, 0.7297], ["Ti", "3a", 0, 0, 0.2297], ["O", "9b", 0.1667, 0.8333, 0.2936], ["O", "9b", 0.1768, 0.8232, 0.7988]], "starting_structure": "a calculated one from the Materials Project"}, "defect_in_r²SCAN": {"supercell_vectors_Å": [[5.734, -6.621, -4.748], [-2.867, 8.276, -4.748], [5.734, 6.621, 4.748]], "the_16_nearest_atoms_from_the_guest_by_charge_Å": {"+4, not settled": [["O", 0.02, -1.4, -0.94], ["O", 1.28, 1.28, -0.67], ["O", -1.29, -0.22, 1.43], ["O", -1.31, 1.25, -0.68], ["O", 1.29, -0.22, 1.43], ["Zr", -0.02, 2.5, -1.96], ["Ti", 3.03, 0.78, 0.57], ["O", -2.99, -0.86, -0.69], ["Ti", -3.06, 0.73, 0.58], ["O", 3.03, -0.83, -0.76], ["Zr", -0.04, -0.82, 3.13], ["Pb", -0.03, 2.74, 1.98], ["O", -0.17, 0.79, -3.33], ["O", -2.75, 2.34, 1.55], ["O", 1.39, -1.82, -3.24], ["O", 2.81, 2.35, 1.54]], "+2, not settled": [["O", -0.99, 0.52, 1.54], ["O", -0.58, 1.78, -0.73], ["O", -1.89, -0.4, -0.68], ["O", 1.66, 0.56, 1.08], ["O", 0.35, -1.76, 1.07], ["Ti", -2.52, 1.43, 0.36], ["Zr", 0.61, -0.31, 2.89], ["O", 2.26, 2.2, -1.09], ["O", -0.82, -3.07, -1.1], ["Pb", -2.27, -2.06, 1.84], ["Zr", -2.32, -1.93, -1.98], ["Zr", 0.64, 2.96, -1.98], ["O", 3.5, -0.26, -0.94], ["Ti", 0.57, -3.58, 0.32], ["Ti", 3.36, 1.36, 0.36], ["Pb", 0.51, 3.2, 1.77]], "0, not settled": [["O", 0.12, -1.73, -1.04], ["O", -1.26, -0.97, 1.24], ["O", 0.14, 1.6, 1.25], ["O", 1.59, 0.77, -1.03], ["Pb", 1.89, -1.25, 1.7], ["Ti", 1.8, 2.32, 0.33], ["Zr", 1.85, -1.1, -2.14], ["Zr", -1.17, 0.58, 2.73], ["Ti", -1.19, -2.81, 0.32], ["O", 0.44, 3.2, -1.02], ["O", -2.58, -2.13, -0.92], ["O", 0.33, -0.15, -3.46], ["O", -2.75, 1.54, 1.59], ["O", 0.39, -3.34, 1.38], ["O", 3.01, 1.48, 1.46], ["O", 0.48, -0.21, 3.71]], "-1, not settled": [["O", -0.02, -1.8, -1.01], ["O", -1.35, -1.03, 1.18], ["O", -0.03, 1.59, 1.32], ["O", 1.62, 0.7, -1.13], ["Ti", 1.56, 2.11, 0.28], ["Pb", 1.76, -1.31, 1.76], ["Zr", 1.65, -1.18, -2.1], ["Zr", -1.31, 0.51, 2.68], ["Ti", -1.33, -2.85, 0.3], ["O", 0.29, 3.05, -1.06], ["O", 0.19, -0.21, -3.47], ["O", 2.91, 1.44, 1.48], ["O", -2.9, 1.48, 1.57], ["O", -2.73, -2.22, -0.95], ["O", 0.32, -0.33, 3.65], ["O", 0.26, -3.44, 1.35]], "-3, not settled": [["O", -0.08, -1.7, -1.23], ["O", -0.05, 1.81, 1.1], ["O", 1.49, 0.94, -1.21], ["O", -1.53, -0.88, 1.2], ["Pb", 1.85, -1.01, 1.56], ["Ti", -1.1, -2.51, 0.21], ["Ti", 1.63, 2.27, 0.24], ["Zr", 1.68, -0.95, -2.09], ["Zr", -1.07, 0.7, 2.57], ["O", -2.75, -1.99, -0.99], ["O", 0.39, 3.32, -1.16], ["O", 0.29, -0.02, -3.59], ["O", 2.95, 1.56, 1.37], ["O", 0.2, -3.38, 1.3], ["O", -2.89, 1.61, 1.49], ["O", 0.31, -0.23, 3.71]]}}}, "notes": {"on all the methods": ["Charges from +5 to −3 were calculated, in a supercell of 60 atoms whose images lie 10.0 Å apart. There, at one mean-value k-point, away from Γ, VASP relaxed 90 defect structures with PBEsol, and then, with r²SCAN, the best at each charge that the defect held. A relaxation stops, often at its first step in the second functional, once it is predicted to gain under 4 meV more in the first or 8 meV in the second (16 after its first step), and that gain is counted. One that runs out of steps may have up to 50 meV left. The size correction (after Kumagai and Oba) uses a static permittivity of 30 to 177 by axis. Each of two sites of Pb had its own search through the charges. The numbers here are for the site Pb2, on which the defect costs least in PBEsol at a charge of +3.", "The levels on the other site are only for information, and are from r²SCAN's energies, counted from HSE06's valence-band top. On Pb1 the levels aren't settled, since at a charge of +5, +3 and +1 a rearrangement reached the far half of the cell. Started from the same rearrangement, the perfect supercell gains nothing that matters in PBEsol, so the rearrangement is the defect's own, and reaches too far for this cell. So a lower state on another site may have been missed.", "Only the nearest neighbours are listed, so longer bonds may be left out.", "An element's sites are numbered in the order in which the structure lists them.", "Every value leaves out spin–orbit coupling, which in r²SCAN narrows the host's gap by 0.03 eV (1%). It is strong in the 5d shell of Re, so any level or spin that involves that shell is less sure.", "The host was relaxed with its symmetry kept. On a coarser k-mesh that both codes took, VASP's gap with the supercell's PAW files differs from our DFT code's in HSE06 by −0.056 eV (−1.4%), and in DD-RSH-CAM by +0.013 eV (+0.3%). The conduction-band bottom is set by our DFT code's gap, so depths below it from VASP's cells would change by as much against VASP's own.", "DD-RSH-CAM's share of exact exchange comes from the electronic permittivity in r²SCAN, and wasn't made self-consistent. Fitted to the screening in the random-phase approximation on r²SCAN's bands, its inverse range is 1.40 Å⁻¹.", "The search can miss a lower structure. In the quickest 59 settled defects of a random sample, twelve further random starting structures at each charge that they held lowered the least energy at some Fermi level by over 0.1 eV in 8, in r²SCAN's first supercell, and by up to 1.3 eV (26% of that gap). This record's search had no such random structures.", "To scale any error here, 0.1 eV is 2.6% of this crystal's gap in HSE06. The tests and other runs of ours that the methods' notes cite mostly used earlier builds of the programs."], "on r²SCAN": ["The band edges are HSE06's, by our DFT code, 3.9 eV apart, with the top placed by VASP. Aligned by the mean electrostatic potential, HSE06's valence-band top lies 0.43 eV below r²SCAN's, and its conduction-band bottom 0.46 eV above r²SCAN's, whose gap is 2.99 eV with the supercell's settings. Unless it is said below, a deep level stays put while those edges move, so its depth changes by that edge's shift.", "The defect's levels aren't settled, since at a charge of +5 and +1 a rearrangement reached the far half of the cell. Started from the same rearrangement, the perfect supercell gains nothing that matters in PBEsol, so the rearrangement is the defect's own, and reaches too far for this cell.", "The study goes on without counting those runs of the defect, so none of the numbers below is settled. It takes more than one electron at once, but there the charge +3 lies 0.08 eV higher, so near that a negative U isn't shown. (+2/0) lies 2.30 eV above the valence-band top and 1.58 eV below the conduction-band bottom. It takes more than one electron at once (negative U), and there the charge +1 lies 0.22 eV higher. (0/−1) lies 2.60 eV above the valence-band top and 1.28 eV below the conduction-band bottom. (−1/−3) lies 3.07 eV above the valence-band top and 0.81 eV below the conduction-band bottom. It takes more than one electron at once, but there the charge −2 lies 0.01 eV higher, so near that a negative U isn't shown.", "At a charge of +2, with three unpaired electrons and 86% of the atoms' spin on one Re, it has 5 O at 1.90 to 2.09 Å, where Pb had 9 O at 2.48 to 2.90 Å (of which 4 O are now 3.34 to 3.72 Å away), and lies 0.8 Å off the site. At a charge of +4, with one unpaired electron and 78% of the atoms' spin on one Re, it has 5 O at 1.68 to 1.94 Å, where Pb had 9 O at 2.48 to 2.90 Å (of which 4 O are now 3.19 to 4.05 Å away), and lies 1.0 Å off the site, and one O atom has moved 2.7 Å towards the defect's site. At a charge of −1, with two unpaired electrons and 80% of the atoms' spin on one Re, it has 4 O at 2.06 to 2.10 Å, where Pb had 9 O at 2.48 to 2.90 Å (of which 5 O are now 3.24 to 4.38 Å away), and lies 1.5 Å off the site. At a charge of −3, it has 4 O at 2.10 to 2.14 Å, where Pb had 9 O at 2.48 to 2.90 Å (of which 5 O are now 3.54 to 4.39 Å away), and lies 1.6 Å off the site.", "Where the energy is below zero, the defect would form until it had moved the Fermi level. These energies put the crystal 31 meV per atom above its competing phases of other formulas, so it is taken as level with them, which narrows the chemical potentials' range or fixes them.", "At a charge of 0 the defect can capture a hole from the valence-band top, which frees 2.08 eV. Its luminescence isn't settled, since its levels aren't, so these numbers are only for information. The atoms then move, by 19.1 amu^½ Å in mass-weighted distance, and give 0.48 eV to phonons, so the emission peaks at 1.61 eV. Of that relaxation, 0.24 eV is the correction for the cell's size, mostly for the ions' polarisation beyond it. The motion and its forces are only those within the cell. By the forces that set off that motion, the phonons' mean energy is 58 meV, and so the Huang–Rhys factor is 8.2. That makes the band 0.39 eV wide at half its height in the cold, and 0.44 eV at 300 K. The two states' parabolas cross 1.4 eV up, which is the classical barrier to capture without light. Any error in HSE06's gap passes into these energies. This capture is at the level (+1/0), 2.08 eV above the valence-band top and 1.79 eV below the conduction-band bottom. That isn't among the levels above, since the state at a charge of +1 misses being stable by 0.22 eV where it comes nearest.", "At a charge of +5, +3, +1, −1 and −3 at least one starting structure didn't settle, or moved atoms too far out for this cell, and is left out. Where Re has a partly filled d or f shell, its levels are less sure, since r²SCAN misplaces such a shell.", "These further numbers aren't settled. States at a charge of +5 and +1 aren't counted, since a rearrangement reached the far half of the cell. If they are counted, then by r²SCAN's own states, at +5, +4, +3, +2, +1, 0, −1, −2 and −3, (+5/+4) lies 0.98 eV above the valence-band top, and the uncounted state at a charge of +1 misses being stable by 0.53 eV.", "The chemical potentials rest on energies at 0 K in r²SCAN, by our DFT code, of the elements, the host and any competing phases, each relaxed within its symmetry and searched for lower magnetic states in small cells. Those phases were picked from lists of known and predicted crystals by earlier calculations and learned potentials' estimates, so one may have been missed. Unmeasured cells that seem to be only the host with a little of the guest weren't counted.", "The potentials depend on a compound of which our lists have no measured structure. If it isn't really so stable, the defect would usually cost less."], "on HSE06": ["The defect's levels aren't settled, since at a charge of +5 and +1 a rearrangement reached the far half of the cell. Started from the same rearrangement, the perfect supercell gains nothing that matters in PBEsol, so the rearrangement is the defect's own, and reaches too far for this cell. The study goes on without counting those runs of the defect, so none of the numbers below is settled.", "Our DFT code then relaxed the perfect cell and 13 of the defect's structures in HSE06, on the same lattice. The perfect cell's atoms moved by up to 0.04 Å, which gained 0.07 eV, and the defect's structures were given the same moves beforehand. The valence-band top and the gap of 3.92 eV are HSE06's by our DFT code for the crystal's own cell, whose atoms were relaxed likewise, but on a k-mesh and with its symmetry kept. That widened the gap by 0.04 eV.", "At each structure's end our DFT code searched for a lower electronic state, with the net spin free. The atoms were held in that search, so it can miss a state that is lower only once they have moved. For the states that count it found none more than 0.03 eV lower.", "At a charge of −2 the defect was also relaxed from the structure and spin that it has in DD-RSH-CAM, which gave the state that counts, whose gain on relaxing is from there.", "It takes more than one electron at once (negative U), and there the charge +2 lies 0.01 eV higher and +1 lies 0.29 eV higher. (0/−1) lies 2.73 eV above the valence-band top and 1.19 eV below the conduction-band bottom. (−1/−3) lies 3.18 eV above the valence-band top and 0.74 eV below the conduction-band bottom. It takes more than one electron at once, but there the charge −2 lies 0.03 eV higher, so near that a negative U isn't shown.", "At a charge of +3, it has 5 O at 1.65 to 1.99 Å, where Pb had 9 O at 2.44 to 2.92 Å (of which 4 O are now 3.22 to 4.07 Å away), and lies 1.0 Å off the site, and one O atom has moved 2.7 Å towards the defect's site. At a charge of +4, with one unpaired electron and 71% of the atoms' spin on one Re, it has 5 O at 1.66 to 1.92 Å, where Pb had 9 O at 2.44 to 2.92 Å (of which 4 O are now 3.20 to 4.07 Å away), and lies 1.0 Å off the site, and one O atom has moved 2.7 Å towards the defect's site. At a charge of 0, with three unpaired electrons and 74% of the atoms' spin on one Re, it has 4 O at 2.02 Å, where Pb had 9 O at 2.44 to 2.92 Å (of which 5 O are now 3.42 to 4.27 Å away), and lies 1.4 Å off the site. At a charge of −1, with two unpaired electrons and 70% of the atoms' spin on one Re, it has 4 O at 2.04 Å, where Pb had 9 O at 2.44 to 2.92 Å (of which 5 O are now 3.23 to 4.41 Å away), and lies 1.5 Å off the site. At a charge of −3, it has 4 O at 2.12 Å, where Pb had 9 O at 2.44 to 2.92 Å (of which 5 O are now 3.54 to 4.42 Å away), and lies 1.6 Å off the site.", "The defect's own relaxation in HSE06 gained 0.19 eV at +5, 0.21 eV at +4, 0.20 eV at +3, 0.07 eV at +2, 0.05 eV at +1, 0.09 eV at 0, 0.11 eV at −1, 0.05 eV at −2 and 0.09 eV at −3.", "At a charge of 0 the defect can capture a hole from the valence-band top, which frees 2.06 eV. Its luminescence isn't settled, since its levels aren't, so these numbers are only for information. The atoms then move, by 19.2 amu^½ Å in mass-weighted distance, and give 0.27 eV to phonons, so the emission peaks at 1.80 eV. Of that relaxation, 0.25 eV is the correction for the cell's size, mostly for the ions' polarisation beyond it. The motion and its forces are only those within the cell. They relax too little within the cell for the phonons' energy to be told from noise, but by a classical estimate the band is 0.28 eV wide at half its height at 300 K. As it came, that energy is 220 meV, for a Huang–Rhys factor of 1.2, which is only for information. The two states' parabolas cross 3.0 eV up, which is the classical barrier to capture without light. Any error in HSE06's gap passes into these energies. This capture is at the level (+1/0), 2.06 eV above the valence-band top and 1.86 eV below the conduction-band bottom. That isn't among the levels above, since the state at a charge of +1 misses being stable by 0.29 eV where it comes nearest. In that state, with four unpaired electrons and 78% of the atoms' spin on one Re, it has 5 O at 2.03 to 2.23 Å, where Pb had 9 O at 2.44 to 2.92 Å (of which 4 O are now 3.34 to 3.63 Å away), and lies 0.7 Å off the site.", "At a charge of +5, +3, +1, −1 and −3 at least one starting structure didn't settle, or moved atoms too far out for this cell, and is left out. Where Re has a partly filled d or f shell, its levels are less sure, since its starting structures and spins come from semilocal functionals, and a hybrid too can misplace such a shell.", "These further numbers aren't settled. States at a charge of +5 and +1 aren't counted, since a rearrangement reached the far half of the cell before the hybrid's own relaxation. If they are counted, then by HSE06's own states, at +5, +4, +3, +2, +1, 0, −1, −2 and −3, (+5/+4) lies 0.77 eV above the valence-band top, and the uncounted state at a charge of +1 misses being stable by 0.58 eV."], "on DD-RSH-CAM": ["The defect's levels aren't settled, since at a charge of +5 and +1 a rearrangement reached the far half of the cell. Started from the same rearrangement, the perfect supercell gains nothing that matters in PBEsol, so the rearrangement is the defect's own, and reaches too far for this cell. The study goes on without counting those runs of the defect, so none of the numbers below is settled.", "Our DFT code then relaxed the perfect cell and 13 of the defect's structures in DD-RSH-CAM, on the same lattice. The perfect cell's atoms moved by up to 0.06 Å, which gained 0.17 eV, and the defect's structures were given the same moves beforehand. The valence-band top and the gap of 4.42 eV are DD-RSH-CAM's by our DFT code for the crystal's own cell, whose atoms were relaxed likewise, but on a k-mesh and with its symmetry kept. That widened the gap by 0.05 eV. DD-RSH-CAM's share of exact exchange falls from 100% at short range to 16% at long range, which is the inverse of the crystal's electronic permittivity, and is half way between at 0.3 Å. Where a band edge is made of d levels whose shell isn't full, DD-RSH-CAM's gap can be far too wide: by 1 to 3 eV in the monoxides from MnO to NiO (Liu et al., 2020, J. Phys.: Condens. Matter 32, 015502). In our tests it is 0.7 eV too wide in TiO₂, whose shell is empty, and in LiCoO₂, whose cobalt has no moment, it is 6.5 eV where HSE06 gives 4.2.", "At each structure's end our DFT code searched for a lower electronic state, with the net spin free. The atoms were held in that search, so it can miss a state that is lower only once they have moved. For the states that count it found none more than 0.03 eV lower.", "At a charge of −2 the defect was also relaxed from the structure and spin that it has in HSE06, which gave no clearly lower state that it holds tightly.", "It takes more than one electron at once, but there the charge +3 lies 0.00 eV higher, so near that a negative U isn't shown. (+2/0) lies 2.59 eV above the valence-band top and 1.83 eV below the conduction-band bottom. It takes more than one electron at once (negative U), and there the charge +1 lies 0.30 eV higher. (0/−1) lies 3.03 eV above the valence-band top and 1.39 eV below the conduction-band bottom. (−1/−3) lies 3.65 eV above the valence-band top and 0.77 eV below the conduction-band bottom. It takes more than one electron at once, but there the charge −2 lies 0.03 eV higher, so near that a negative U isn't shown.", "That puts (+4/+2) 1.83 eV, (+2/0) 1.58 eV, (0/−1) 1.28 eV and (−1/−3) 0.81 eV below HSE06's conduction-band bottom.", "The defect's own relaxation in DD-RSH-CAM gained 0.41 eV at +5, 0.52 eV at +4, 0.48 eV at +3, 0.17 eV at +2, 0.15 eV at +1, 0.21 eV at 0, 0.34 eV at −1, 0.29 eV at −2 and 0.20 eV at −3.", "At a charge of 0 the defect can capture a hole from the valence-band top, which frees 2.29 eV. Its luminescence isn't settled, since with the atoms held the charge of +1 came out below its relaxed state, so these numbers are only for information. The relaxation is −0.16 eV within the cell, and 0.10 eV with the correction for its size, which would put the emission's peak at 2.19 eV. This capture is at the level (+1/0), 2.29 eV above the valence-band top and 2.12 eV below the conduction-band bottom. That isn't among the levels above, since the state at a charge of +1 misses being stable by 0.30 eV where it comes nearest.", "At a charge of +5, +3, +1, −1 and −3 at least one starting structure didn't settle, or moved atoms too far out for this cell, and is left out. Where Re has a partly filled d or f shell, its levels are less sure, since its starting structures and spins come from semilocal functionals, and a hybrid too can misplace such a shell.", "These further numbers aren't settled. States at a charge of +5 and +1 aren't counted, since a rearrangement reached the far half of the cell before the hybrid's own relaxation. If they are counted, then by DD-RSH-CAM's own states, at +5, +4, +3, +2, +1, 0, −1, −2 and −3, (+5/+4) lies 0.64 eV above the valence-band top, and the uncounted state at a charge of +1 misses being stable by 1.00 eV."]}, "run_times": ["HSE06 single point, with a search for lower states, in our DFT code, 2 runs (60 atoms): 232 to 308 s each on 8 vCPUs (AMD EPYC, Intel Xeon).", "HSE06 relaxation, with a search for lower states, in our DFT code, 15 runs (60 atoms): 218 to 2,307 s each on 8 vCPUs (AMD EPYC, Intel Xeon).", "HSE06 band edges of the host in our DFT code (10 atoms): 26 s on 16 vCPUs (AMD EPYC).", "HSE06 relaxation of the host's own cell in our DFT code (10 atoms): 149 s on 8 vCPUs (Intel Xeon).", "HSE06 band edges of the host in our DFT code (10 atoms): 80 s on 8 vCPUs (Intel Xeon).", "DD-RSH-CAM single point, with a search for lower states, in our DFT code, 2 runs (60 atoms): 468 to 562 s each on 8 vCPUs (AMD EPYC).", "DD-RSH-CAM relaxation, with a search for lower states, in our DFT code, 15 runs (60 atoms): 348 to 6,441 s each on 8 vCPUs (AMD EPYC, Intel Xeon).", "DD-RSH-CAM band edges of the host in our DFT code (10 atoms): 46 s on 16 vCPUs (AMD EPYC).", "DD-RSH-CAM relaxation of the host's own cell in our DFT code (10 atoms): 126 s on 8 vCPUs (AMD EPYC).", "DD-RSH-CAM band edges of the host in our DFT code (10 atoms): 94 s on 8 vCPUs (AMD EPYC)."]}